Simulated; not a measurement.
{"formula": "La2PtAl6Ge4", "space_group": "R-3m", "property": "optical response and colour of a metal", "method": {"name": "r²SCAN", "program": "dft", "known_error": "In our tests on 21 metals, its reflectance near 633 nm missed the measured one by 4 percentage points in the median, but by 19 to 28 in copper, TiN and AuAl₂, and in an earlier test by 38 in VN."}, "notes": ["The spectrum is that of independent particles, without local fields or spin–orbit coupling. The free electrons' damping isn't calculated, but taken as 0.1 eV. The transitions between bands are smeared by 0.1 eV, and their lifetimes, which would smooth peaks and dips, are left out.", "A reflectance is a flat surface's at normal incidence, and the colour is that of its mirror reflection in daylight. They and ε are means over polarisations. The film is free-standing and has that mean ε, and the sunlight is AM1.5G. The sphere is far smaller than the wavelength, and a value for a range is a mean over photon energy. The dip is the lowest clear local minimum from 390 to 750 nm, and its place is only rough.", "r²SCAN misplaces the f levels of La, so the transitions from or to them are unreliable.", "The lowest plasmon is taken as the first energy at which ε₁ rises through zero with an ε₂ under 2, or under 5 if that zero is sharp. The strongest peak of energy loss can lie far higher. Over 8 eV ε₁ often grazes zero, so the plasmon can be many eV wide, and another zero could have counted. Its energy hasn't been tested against measurement."], "structure": {"cell": {"a": 4.229, "c": 53.462}, "sites": [["La", "6c", 0, 0, 0.4322], ["Pt", "3a", 0, 0, 0], ["Al", "6c", 0, 0, 0.047], ["Al", "6c", 0, 0, 0.1842], ["Al", "6c", 0, 0, 0.32], ["Ge", "6c", 0, 0, 0.136], ["Ge", "6c", 0, 0, 0.2693]], "relaxed_in": "r²SCAN", "starting_structure": "a calculated one, made by putting other elements into a structure from the Materials Project or the Crystallography Open Database and relaxing it with the learned potential PET-OMat"}, "values": {"unscreened_plasma_energy_of_free_electrons_eV": 3.56, "least_unscreened_plasma_energy_over_polarisations_eV": 2.09, "polarisation_of_plasmon_and_onset": "across c", "lowest_plasmon_eV": 14.93, "interband_onset_eV": null, "reflectance_percent": {"450 nm": 45, "550 nm": 46, "633 nm": 52, "650 nm": 52}, "permittivity_at_633_nm": {"ε1": 6.1, "ε2": 23}, "dip_in_reflectance": {"wavelength_nm": 480, "reflectance_percent": 44}, "interband_ε2": {"0.5 eV": 10, "0.75 eV": 16, "1 eV": 18, "1.25 eV": 15, "1.5 eV": 15, "2 eV": 22, "3 eV": 16, "5 eV": 11}, "colour_CIELAB": {"L*": 74, "a*": 5, "b*": 2, "C*": 5}, "sunlight_absorbed_by_an_opaque_piece_percent": 51, "daylight_through_a_10_nm_film_percent": 26, "width_of_hyperbolic_range_eV": 0.11, "absorption_of_a_small_sphere_in_water_um2_per_um3": {"400 to 700 nm": 12, "700 to 1350 nm": 5.3}, "mean_interband_ε2_from_800_to_2500_nm": 15}, "ground_state": {"method": "r²SCAN", "program": "dft", "energy_above_hull_meV_per_atom": 0, "magnetic_order": "none"}, "notes_on_the_results": {"notes": ["The free electrons' plasma energy is 3.56 eV (4.1 across c and 2.1 along c). The plasmon is given for light polarised across c, where the crystal conducts best. That polarisation's ε₁ first rises through zero at 0.83 eV, but with an ε₂ of 17 that is too damped to count as a plasmon. The lowest zero that is sharp, or has little loss, is the plasmon at 14.93 eV.", "Up to 8 eV, the mean ε₂ of the transitions between bands has local peaks of 19 at 0.9 eV, 23 at 1.9 eV and 17 at 3.4 eV. For light polarised across c, the ε₂ of the transitions between bands is already over 1 at 0.3 eV, the lowest energy that is looked at, so no onset is given. A clear window, in which it stays under 1 just above the plasmon, is looked for only where the plasmon lies under 5 eV.", "At 633 nm, depending on the polarisation, it reflects 54% across c and 50% along c, a contrast of 4 points.", "The absorption of a small sphere of it in water has no strong, clear peak between 0.5 and 5 eV, but rises to 46 μm² per μm³ by 5 eV. The sphere's plasmon needs ε₁ near −3.5 and a small ε₂.", "From 0.54 eV to 0.65 eV the crystal is hyperbolic: ε₁ is negative for one polarisation and positive for another, and in both larger in size than ε₂. The loss matters least at 0.60 eV, where ε is −23 + 16i across c and 22 + 18i along c. Its lower end is set by the positive ε₁, and just beyond it ε is 15 + 16i along c. Its upper end is set by the negative ε₁, and just beyond it ε is −14 + 15i across c."]}, "run_times": {"this_property": ["r²SCAN single point with independent-particle optics (13 atoms, 200 k-points, 108 empty bands): 45 min on 4 vCPUs (AMD EPYC)."]}}